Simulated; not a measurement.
{"material": "ZnO with Mg on 50% of the cation sites, with the dopants in quasi-random arrangement 4, stress-free", "wanted": "its permittivity, stiffness and piezoelectric constants", "series": ["ZnO with 24 Mg on cation sites, in a cell of 48 formula units, stress-free: the dopants' arrangement changes", "ZnO with n Mg on cation sites, in a cell of 48 formula units, with the dopants in quasi-random arrangement 4, stress-free: the number n changes"], "method": "Plane-wave PAW DFT in our DFT code, at 0 K, in a neutral periodic cell of 48 formula units, Zn24Mg24O48, with a smooth cutoff centred at 570 eV (510 in HSE06). Structures were searched with the learned potential PET-MAD, and relaxed on the forces of r²SCAN+rVV10. The cations are in one fixed quasi-random arrangement. The cell's a and c are relaxed, and it keeps its hexagonal shape. Values in r²SCAN, PBEsol, LDA and HSE06 are each relaxed again in that functional, on its own lattice. Gaps are between the last filled and the first empty level on four k-points that include Γ, after a search for lower electronic states. Optical permittivities and Born charges are by perturbation theory, on k-points that our DFT code refines. The ions' harmonic response, the stiffness and the Berry phases are by finite differences on a shifted 2×2×2 k-mesh, and in HSE06 on those four points.", "definitions": "Permittivities are relative and at fixed strain, stiffnesses are at fixed field, and piezoelectric constants are the proper ones. All are those of one domain, with no part from moving walls, hopping defects or a change of phase. Axis 3 is c, from a cation to the anion that it bonds along c, and the tensors are averaged about it. d33f = e33/C33 and e31f = e31 − e33·C13/C33 are a clamped film's, kt² = e33²/(e33² + ε₀·ε33·C33), and the sound speed is the longitudinal one at open circuit. The effective polar frequency is that at which one vibration with all the Born charges' strength would give the ions' part of the permittivity. The shifts are means along axis 3, for a field or a strain along it, and linearity is tested only there. Coordinations are Hoppe's effective ones.", "known_errors": ["Mean errors of r²SCAN+rVV10 against measurements at room temperature, with marks that were set beforehand: undoped wurtzites' stiffness, 5% on 15 values (mark 10%); undoped wurtzites' piezoelectric constants, 17% on 6 values (mark 20%); undoped wurtzites' static permittivity, 8% on 5 values (mark 15%); d33 in wurtzite alloys other than AlScN, 57% on 4 values (mark 30%), which misses; their gain in d33, 37% on 6 changes with doping (mark 50%); wurtzites' optical permittivity, 12% on 11 values (mark 10%) and 37% on 5 changes with doping (mark 50%), which misses.", "For ZnO and its alloys alone, the sizes were off by these amounts: static permittivity +12 to +18% (2 values); constants e +9 to +43% (3 values); constants d +71 to +122% (2 values); stiffness −19 to +14% (5 values); optical permittivity +13 to +20% (7 values).", "Most alloys' measured values are films' or resonators', and laboratories differ by up to about half, so that error may not all be the method's. Strained films, GaN's piezoelectric constants and hosts other than AlN, GaN and ZnO weren't checked against measurements.", "Against denser k-meshes, in three alloys, the semilocal permittivities, stiffnesses and e33 moved by 0.2% at most, and the shears' e by under 2%.", "In 8 polar cells VASP, along our DFT code's patterns of shifts, differed on average by 12.6% in the ions' part of ε33, 1.2% in e33 and 0.3% in C33.", "In 12 nitride alloys, the standard deviation between two or three quasi-random arrangements was 0 to 8% in e33, 1 to 12% in d33f and 0 to 5% in ε33."], "phases": {"wurtzite": {"static_permittivity_33": {"r²SCAN+rVV10": 7.77, "r²SCAN": 7.83, "PBEsol": 8.45, "LDA": 7.99, "HSE06": 7.66}, "static_permittivity_11": {"r²SCAN+rVV10": 6.69, "r²SCAN": 6.76, "PBEsol": 7.29, "LDA": 6.93, "HSE06": 6.58}, "optical_permittivity_33": {"r²SCAN+rVV10": 3.47, "r²SCAN": 3.45, "PBEsol": 3.85, "LDA": 3.77, "HSE06": 3.22}, "optical_permittivity_11": {"r²SCAN+rVV10": 3.4, "r²SCAN": 3.38, "PBEsol": 3.75, "LDA": 3.68, "HSE06": 3.17}, "e33_C_per_m2": {"r²SCAN+rVV10": 1.55, "r²SCAN": 1.49, "PBEsol": 1.49, "LDA": 1.57, "HSE06": 1.42}, "e31_C_per_m2": {"r²SCAN+rVV10": -0.66, "r²SCAN": -0.64, "PBEsol": -0.64, "LDA": -0.68, "HSE06": -0.6}, "e15_C_per_m2": {"r²SCAN+rVV10": -0.46, "r²SCAN": -0.45, "PBEsol": -0.45, "LDA": -0.48, "HSE06": -0.42}, "d33_pm_per_V": {"r²SCAN+rVV10": 17.8, "r²SCAN": 16.2, "PBEsol": 17.6, "LDA": 18.0, "HSE06": 14.4}, "d31_pm_per_V": {"r²SCAN+rVV10": -7.9, "r²SCAN": -7.2, "PBEsol": -7.8, "LDA": -8.0, "HSE06": -6.3}, "d15_pm_per_V": {"r²SCAN+rVV10": -9.9, "r²SCAN": -9.4, "PBEsol": -10.3, "LDA": -10.5, "HSE06": -8.4}, "d33f_pm_per_V": {"r²SCAN+rVV10": 8.55, "r²SCAN": 8.13, "PBEsol": 8.59, "LDA": 8.41, "HSE06": 7.68}, "e31f_C_per_m2": {"r²SCAN+rVV10": -1.58, "r²SCAN": -1.47, "PBEsol": -1.5, "LDA": -1.62, "HSE06": -1.36}, "thickness_coupling_kt2_percent": {"r²SCAN+rVV10": 16.2, "r²SCAN": 14.8, "PBEsol": 14.6, "LDA": 15.7, "HSE06": 13.8}, "C33_GPa": {"r²SCAN+rVV10": 181, "r²SCAN": 183, "PBEsol": 174, "LDA": 187, "HSE06": 185}, "C11_GPa": {"r²SCAN+rVV10": 207, "r²SCAN": 206, "PBEsol": 195, "LDA": 211, "HSE06": 208}, "C12_GPa": {"r²SCAN+rVV10": 119, "r²SCAN": 115, "PBEsol": 111, "LDA": 124, "HSE06": 111}, "C13_GPa": {"r²SCAN+rVV10": 107, "r²SCAN": 103, "PBEsol": 100, "LDA": 111, "HSE06": 98}, "C44_GPa": {"r²SCAN+rVV10": 47, "r²SCAN": 47, "PBEsol": 44, "LDA": 45, "HSE06": 50}, "sound_speed_along_c_km_per_s": {"r²SCAN+rVV10": 7.08, "r²SCAN": 7.08, "PBEsol": 6.9, "LDA": 7.07, "HSE06": 7.1}, "gap_eV": {"r²SCAN+rVV10": 2.42, "r²SCAN": 2.46, "PBEsol": 1.84, "LDA": 1.96, "HSE06": 3.66}, "lattice_constants_A": {"r²SCAN+rVV10": [3.247, 5.131], "r²SCAN": [3.254, 5.149], "PBEsol": [3.255, 5.153], "LDA": [3.216, 5.09], "HSE06": [3.26, 5.157]}, "what_explains_them_in_r²SCAN+rVV10": {"c_over_a": 1.58, "mean_u": 0.3855, "least_and_most_buckling_of_a_column_A": [0.58, 0.59], "volume_per_cation_site_A3": 23.43, "density_g_per_cm3": 4.312, "by_element": {"Zn": {"coordination": 4.0, "bond_A": 1.973, "bader_charge_e": 1.27, "born_charge_11_33_e": [1.98, 2.03], "shift_against_O_pm_per_MV_per_cm": 0.29, "shift_against_O_pm_per_percent_of_strain": 1.32}, "Mg": {"coordination": 4.0, "bond_A": 1.963, "bader_charge_e": 1.73, "born_charge_11_33_e": [1.87, 1.95], "shift_against_O_pm_per_MV_per_cm": 0.26, "shift_against_O_pm_per_percent_of_strain": 1.51}, "O": {"coordination": 4.0, "bond_A": 1.968, "bader_charge_e": -1.5, "born_charge_11_33_e": [-1.92, -1.99]}}, "effective_polar_frequency_11_33_per_cm": [463, 419], "ions'_part_of_the_permittivity_33": {"linear": 4.29, "between fields of ±1 MV/cm": 4.29}, "with_the_ions_clamped": {"e33_C_per_m2": -0.39, "C33_GPa": 283}, "ions'_part_of_e33_C_per_m2": {"linear": 1.94, "between strains of ±0.5%": 1.94}}}}, "changes": {"from": "ZnO with Mg on 50% of the cation sites, stress-free", "the wurtzite phase's static permittivity along c": {"r²SCAN+rVV10": 0.01, "r²SCAN": 0.0, "PBEsol": 0.02, "LDA": 0.02, "HSE06": 0.0, "methods_agree_on_the_sign": "too close to tell"}, "the wurtzite phase's e33, in C/m²": {"r²SCAN+rVV10": 0.01, "r²SCAN": 0.01, "PBEsol": 0.01, "LDA": 0.01, "HSE06": 0.01, "methods_agree_on_the_sign": "too close to tell"}, "the wurtzite phase's d33 with its plane clamped, in pm/V": {"r²SCAN+rVV10": 0.05, "r²SCAN": 0.07, "PBEsol": 0.09, "LDA": 0.11, "HSE06": 0.04, "methods_agree_on_the_sign": "too close to tell"}, "the wurtzite phase's thickness coupling kt², in %": {"r²SCAN+rVV10": 0.2, "r²SCAN": 0.1, "PBEsol": 0.2, "LDA": 0.2, "HSE06": 0.1, "methods_agree_on_the_sign": "too close to tell"}, "the wurtzite phase's C33, in GPa": {"r²SCAN+rVV10": -1, "r²SCAN": 0, "PBEsol": 0, "LDA": -1, "HSE06": 0, "methods_agree_on_the_sign": "too close to tell"}}, "r²SCAN+rVV10_structure_of_the_wurtzite_phase": {"cell_A": [[9.742, 0.0, 0.0], [0.0, 11.249, 0.0], [0.0, 0.0, 10.263]], "fractional_positions": {"Zn": "0.0015 0.0008 0.9987; 0.9991 0.1684 0.2498; 0.1668 0.4185 0.2525; 0.9992 0.9998 0.4980; 0.0012 0.1665 0.7493; 0.1669 0.7505 0.0011; 0.9992 0.6665 0.2497; 0.1682 0.9193 0.2499; 0.0005 0.6681 0.7494; 0.1654 0.9155 0.7492; 0.4985 0.2490 0.5019; 0.3324 0.1659 0.7529; 0.4989 0.7495 0.0002; 0.3341 0.6653 0.2514; 0.3336 0.4998 0.5026; 0.5023 0.7510 0.4989; 0.5028 0.9160 0.7516; 0.6665 0.0009 0.0031; 0.8323 0.2513 0.5013; 0.8338 0.4182 0.7533; 0.8342 0.7502 0.9997; 0.8328 0.7505 0.4983; 0.6674 0.6672 0.7511; 0.8325 0.9167 0.7508", "Mg": "0.1661 0.2512 0.9998; 0.1679 0.2491 0.4996; 0.1660 0.4168 0.7498; 0.0012 0.5005 0.9995; 0.9981 0.5002 0.5000; 0.1644 0.7514 0.4968; 0.3323 0.9994 0.9986; 0.4998 0.2498 0.9996; 0.3337 0.1671 0.2494; 0.4991 0.4157 0.2510; 0.3345 0.9999 0.5012; 0.4991 0.4167 0.7508; 0.3322 0.5008 0.9991; 0.4987 0.9149 0.2484; 0.3328 0.6687 0.7482; 0.8338 0.2478 0.9982; 0.6666 0.1668 0.2504; 0.8336 0.4153 0.2492; 0.6676 0.9980 0.4989; 0.6664 0.1645 0.7500; 0.6660 0.4991 0.0002; 0.6670 0.6648 0.2481; 0.8359 0.9162 0.2471; 0.6670 0.4998 0.5019", "O": "0.0009 0.0011 0.1918; 0.1674 0.2511 0.1926; 0.9998 0.1678 0.4432; 0.1655 0.4166 0.4462; 0.9993 0.9999 0.6916; 0.1675 0.2506 0.6917; 0.0011 0.1674 0.9423; 0.1664 0.4170 0.9414; 0.9994 0.4996 0.1919; 0.1672 0.7507 0.1946; 0.9997 0.6660 0.4426; 0.1680 0.9179 0.4429; 0.0000 0.5002 0.6922; 0.1668 0.7501 0.6885; 0.0006 0.6667 0.9423; 0.1669 0.9163 0.9418; 0.3350 0.0009 0.1907; 0.5003 0.2498 0.1919; 0.3328 0.1654 0.4413; 0.5005 0.4166 0.4437; 0.3342 0.9993 0.6935; 0.5003 0.2497 0.6959; 0.3324 0.1666 0.9463; 0.4992 0.4167 0.9432; 0.3338 0.4995 0.1913; 0.5006 0.7487 0.1931; 0.3327 0.6672 0.4450; 0.4999 0.9175 0.4404; 0.3330 0.5009 0.6964; 0.5006 0.7500 0.6924; 0.3325 0.6668 0.9401; 0.5000 0.9169 0.9447; 0.6669 0.9993 0.1965; 0.8319 0.2497 0.1903; 0.6663 0.1655 0.4433; 0.8326 0.4175 0.4412; 0.6672 0.9998 0.6902; 0.8323 0.2503 0.6953; 0.6661 0.1668 0.9420; 0.8338 0.4162 0.9468; 0.6662 0.4983 0.1929; 0.8326 0.7499 0.1924; 0.6670 0.6650 0.4403; 0.8334 0.9166 0.4390; 0.6658 0.4996 0.6937; 0.8332 0.7504 0.6918; 0.6668 0.6658 0.9443; 0.8332 0.9174 0.9439"}}, "run_times": ["one phase's search with PET-MAD, and its r²SCAN+rVV10 relaxations in our DFT code, 2 runs (96 atoms): 63 to 132 s each on 8 vCPUs (AMD EPYC).", "r²SCAN+rVV10 relaxations and responses to fields and strains, for 1 phase, in our DFT code (96 atoms): 5,832 s on 16 vCPUs (AMD EPYC 9755).", "the phases relaxed again in r²SCAN, in our DFT code, with steps from PET-MAD (96 atoms): 89 s on 8 vCPUs (AMD EPYC).", "r²SCAN relaxations and responses to fields and strains, for 1 phase, in our DFT code (96 atoms): 4,013 s on 16 vCPUs (AMD EPYC 9755).", "the phases relaxed again in PBEsol, in our DFT code, with steps from PET-MAD (96 atoms): 41 s on 8 vCPUs (Intel Xeon).", "PBEsol relaxations and responses to fields and strains, for 1 phase, in our DFT code (96 atoms): 1,454 s on 16 vCPUs (AMD EPYC).", "the phases relaxed again in LDA, in our DFT code, with steps from PET-MAD (96 atoms): 38 s on 8 vCPUs (AMD EPYC).", "LDA relaxations and responses to fields and strains, for 1 phase, in our DFT code (96 atoms): 2,917 s on 16 vCPUs (AMD EPYC 9755).", "HSE06 relaxations and responses to fields and strains, for 1 phase, in our DFT code (96 atoms): 7,636 s on 16 vCPUs (AMD EPYC)."]}